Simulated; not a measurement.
{"formula": "Ba2YCu3O7", "space_group": "Pmmm", "property": "sound speeds, the Debye temperature, and rough estimates of the thermal conductivity", "method": {"name": "Christoffel's equation for sound, starting from the crystal as relaxed in r²SCAN", "program": "dft", "run_in": "r²SCAN", "by_quantity": ["Debye temperature, longitudinal speed of sound, transverse speed of sound: r²SCAN, from the elastic constants"], "in_general": "The elastic constants, from strained cells in the ground state's own method, give the speeds and the Debye temperature. Cahill's model gives the conductivity of a glass, and Slack's formula a rough one for the crystal, with no scattering calculated and the anharmonicity guessed from Poisson's ratio. In our test on 51 measured crystals, with r²SCAN's elastic constants, Slack's was typically off by a factor of 2.6, either way. The ground state's own program gives the stresses. Our own scripts fit the elastic constants to them, and apply the published formulas.", "caveats": ["The ground state's runs didn't search the filling of the open d or f shell, so a state of lower energy, perhaps with a gap, may have been missed."]}, "structure": {"cell": {"a": 3.82, "b": 3.868, "c": 11.638}, "sites": [["Ba", "2q", 0, 0, 0.318], ["Y", "1a", 0, 0, 0], ["Cu", "1h", 0.5, 0.5, 0.5], ["Cu", "2t", 0.5, 0.5, 0.1455], ["O", "1d", 0.5, 0, 0.5], ["O", "2r", 0, 0.5, 0.1222], ["O", "2s", 0.5, 0, 0.1223], ["O", "2t", 0.5, 0.5, 0.3411]], "relaxed_in": "r²SCAN", "starting_structure": "a measured one from the Crystallography Open Database"}, "values": {"longitudinal_sound_speed_of_a_polycrystal_in_km/s": 5.76, "shear_sound_speed_of_a_polycrystal_in_km/s": 3.19, "Debye_mean_of_the_sound_speeds_in_km/s": 3.51, "highest_sound_speed_in_any_direction_in_km/s": 6.7, "lowest_sound_speed_in_any_direction_in_km/s": 2.71, "acoustic_impedance_of_a_polycrystal_in_MRayl": 37.1, "Debye_temperature_from_the_elastic_constants_in_K": 442, "least_lattice_thermal_conductivity_at_300_K_by_Cahill's_model_in_W/(m_K)": 1.05, "lattice_thermal_conductivity_at_300_K_by_Slack's_formula_in_W/(m_K)": null}, "notes_on_the_results": {"notes": ["Sound, from the elastic constants by the DFT code's r²SCAN: in a polycrystal 5.76 km/s lengthwise and 3.19 in shear, from a bulk modulus of 126 GPa, a shear modulus of 65.3 GPa and a density of 6.43 g/cm³. Its acoustic impedance is 37.1 MRayl.", "The three waves' speeds in km/s are 6.09, 3.89 and 2.71 along a; 6.45, 3.89 and 3.00 along b; 5.03, 3.00 and 2.71 along c. Over all directions they range from 2.71 to 6.70.", "Debye temperature: 442 K, from a mean speed of 3.51 km/s, which is over the single crystal's directions and weights the slowest waves most.", "Cahill's model gives 1.05 W/(m K) at 300 K for the conductivity that its lattice would have as a glass, which is roughly the least that it could have.", "In r²SCAN it is a metal, whose electrons carry and scatter heat, so Slack's estimate is left out."]}, "run_times": {"this_calculation": ["r²SCAN relaxation in a fixed cell for the elastic constants, 7 runs (26 atoms, 10×10×10 k-mesh, spin-polarised): from 5.4 min (4 steps) to 51 min (7 steps) on 16 vCPUs, summing to 3.0 h."]}}